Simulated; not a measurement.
{"material": "amorphous Ni₅₀Zr₅₀", "nominal_atomic_percent": {"Ni": 50.0, "Zr": 50.0}, "how_its_cells_were_made": "The learned potential PET-MAD-S 1.6 cooled 6 melts of about 100 atoms (starting temperature 1800 to 2100 K) at 14 to 16 K/ps, with its pressure corrected to DFT's, to 45% of their starting temperature, and then to 300 K in a few ps. VASP, in r²SCAN at one k-point, without spin, then relaxed each glass's atoms and volume at 0 K. So fast a quench leaves more disorder than a real glass has, and the composition may really crystallise or unmix.", "cell": "Number 3 of 6. One cell's values scatter about the glass's.", "atoms_in_the_cell": {"Ni": 50, "Zr": 50}, "structure": {"method": "A learned potential's quench, relaxed in r²SCAN by VASP.", "cubic_cell_side_angstrom": 11.832, "positions_angstrom": {"Ni": [[2.96, 6.1, 6.42], [6.14, 1.27, 1.13], [7.79, 9.54, 0.08], [0.83, 4.24, 9.87], [10.66, 3.28, 1.45], [3.39, 8.9, 11.23], [4.19, 6.49, 11.17], [10.21, 6.51, 6.73], [5.87, 8.79, 5.62], [1.04, 8.5, 2.63], [1.02, 3.69, 0.36], [4.94, 7.24, 3.97], [8.57, 3.82, 9.77], [5.66, 6.16, 1.57], [2.05, 9.63, 7.61], [1.21, 3.56, 2.79], [8.94, 9.54, 4.08], [7.94, 4.79, 7.37], [0.98, 8.67, 9.56], [6.77, 5.79, 3.79], [6.28, 8.35, 8.13], [11.19, 6.52, 9.17], [5.05, 9.71, 3.32], [0.67, 0.09, 11.0], [4.12, 3.85, 6.52], [0.96, 9.42, 4.83], [10.16, 8.54, 8.16], [5.24, 0.3, 3.18], [10.79, 4.89, 3.21], [4.28, 11.11, 5.06], [7.33, 1.48, 3.72], [6.45, 3.93, 5.36], [0.38, 0.15, 4.47], [8.9, 11.65, 7.16], [1.26, 0.98, 8.73], [9.49, 0.25, 4.57], [9.83, 1.05, 2.22], [6.58, 0.77, 7.65], [3.88, 1.47, 8.16], [8.79, 3.22, 3.17], [1.49, 5.71, 8.22], [9.39, 8.91, 1.71], [1.81, 7.02, 4.37], [5.04, 3.03, 11.62], [7.38, 11.73, 11.3], [2.73, 11.59, 0.42], [5.84, 6.1, 9.1], [5.46, 10.15, 9.99], [10.97, 7.29, 1.19], [8.36, 7.11, 0.1]], "Zr": [[5.48, 0.97, 10.22], [1.87, 3.13, 7.39], [0.94, 5.92, 2.08], [2.83, 10.92, 9.72], [3.58, 7.82, 1.87], [1.47, 6.58, 10.9], [0.64, 1.27, 1.52], [5.06, 10.61, 0.81], [8.37, 2.41, 0.45], [11.34, 10.77, 9.01], [3.46, 4.66, 0.88], [3.35, 8.66, 5.46], [7.15, 11.02, 5.26], [6.12, 7.98, 11.07], [3.72, 1.74, 1.71], [7.78, 11.29, 2.22], [7.04, 8.2, 2.7], [11.01, 10.53, 2.8], [0.59, 5.0, 5.26], [10.47, 5.09, 11.36], [11.19, 2.18, 10.47], [6.65, 4.89, 11.28], [10.99, 2.42, 4.18], [8.93, 5.07, 5.07], [1.01, 9.59, 0.33], [4.97, 10.63, 7.51], [3.66, 7.88, 8.74], [8.28, 2.17, 6.08], [5.65, 6.14, 6.47], [11.14, 1.39, 7.05], [0.61, 7.65, 6.98], [8.26, 8.15, 6.3], [8.63, 1.38, 9.22], [2.08, 11.7, 6.43], [9.9, 11.41, 11.74], [10.55, 4.27, 8.0], [10.71, 10.25, 6.0], [2.54, 10.86, 3.06], [6.12, 3.32, 8.21], [10.29, 8.36, 10.85], [3.69, 4.98, 4.08], [5.14, 1.68, 5.52], [2.53, 2.23, 10.61], [2.29, 2.08, 4.42], [8.68, 5.56, 1.97], [6.14, 3.59, 2.63], [8.0, 10.1, 9.1], [3.71, 4.76, 9.21], [8.41, 6.58, 9.11], [10.77, 7.54, 4.05]]}}, "density": {"method": "The volume that VASP's r²SCAN gave after the learned potential's quench.", "known_error": "Against 31 measured amorphous metals it was 3% high on average, and its root-mean-square error in a change was 9%.", "g_per_cm3": 7.52}, "resistivity": {"method": "Calculated by the Kubo–Greenwood formula, in r²SCAN without spin, by our plane-wave PAW DFT code, at 500 eV on a shifted 3×3×3 mesh. The formula's delta function is broadened to a half-width of 0.1 eV at 1/e of its height. The conductivity is averaged over the axes. The structure is VASP's relaxed one, with no thermal motion, so the temperature enters only by the Fermi function. Spin–orbit coupling, localisation beyond the cell, and a real sample's impurities, voids and surfaces are left out.", "known_error": "It narrowly missed our bar on 93 measured amorphous metals with under 40% of Mn, Fe and Co. It was about 10% low on average, and the root-mean-square error of the logarithm was 26% (32% among films), against 53% for one constant. By a split made afterwards, the 71 that are based on transition metals give 21% against 28%, with 83% of clearly different pairs in the right order, where our bar is 85%. All ten that measure over 300 µΩ cm came out at 0.4 to 0.7 of that. Only one of the 93 held nitrogen, and none was a boride or phosphide of an early transition metal.", "at_300_k_microohm_cm": 168.0, "at_other_broadenings_microohm_cm": {"0.05 eV": 179.0, "0.2 eV": 167.0, "0.4 eV": 160.0}, "notes_on_the_results": {"cautions": ["Among the checked alloys that were calculated at 100 to 200 µΩ cm, one constant did as well as this method (22%), so a small difference from another such alloy may not be real."]}}, "density_of_states": {"method": "Our sums over the same levels, in r²SCAN without spin, by our plane-wave PAW DFT code, each broadened by exp(−x²/s²) with s = 0.15 eV, and counting both spins.", "known_error": "It wasn't checked against measurements. A measured Sommerfeld coefficient is larger than the bare one, by the electrons' coupling to vibrations and spins.", "at_the_fermi_level_per_ev_and_atom": 0.86}, "run_times": ["r²SCAN ground state and Kubo–Greenwood sums in our DFT code (100 atoms): 345 s on 16 vCPUs (AMD EPYC)."]}